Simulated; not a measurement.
{"formula": "Ni3Pd", "space_group": "I4/mmm", "property": "relaxed structure and formation energy", "method": {"name": "r²SCAN", "program": "dft", "known_error": "On magnetic metals in our tests, it missed measured formation enthalpies by 0.08 eV per atom and volumes by 2% on average. Its competing phases and elements may have used one too. Put on one zero, their energies agreed within 0.13 meV per atom in nine of ten, but about one magnetic run in fifty ended in another state."}, "notes": ["A learned potential took the relaxation's first steps, and DFT finished it. No distortion of lower symmetry was looked for, except any that an order of spins or orbitals brings, so the crystal may be unstable against one.", "The hull is built from a list of measured and predicted phases of these elements, in the same method. Most of those were relaxed by a learned potential and then loosely by DFT, which in a few left the potential's cell as it was.", "In our tests the cohesive energies of 22 transition metals missed by 0.4 eV per atom on average, and a compound carries its elements' errors in proportion.", "The states at the Fermi level are averaged over about 0.1 eV.", "A label such as Ni1 counts that element's sites, in the structure's order.", "The formation energy is relative to ferromagnetic fcc Ni and fcc Pd (ferromagnetic in r²SCAN, unlike the real metal; the moments lower it by about 10 meV per atom).", "r²SCAN can give a metal moments that are too large, or that the real one lacks, and can choose the wrong order."], "structure": {"cell": {"a": 3.61, "c": 7.205}, "sites": [["Ni", "2a", 0, 0, 0], ["Ni", "4d", 0, 0.5, 0.25], ["Pd", "2b", 0, 0, 0.5]], "relaxed_in": "r²SCAN", "before_relaxation": {"source": "a calculated one from the Alexandria database", "space_group": "I4/mmm", "cell": {"a": 3.649, "c": 7.28}, "sites": [["Ni", "2a", 0, 0, 0], ["Ni", "4d", 0, 0.5, 0.25], ["Pd", "2b", 0, 0, 0.5]]}}, "values": {"formation_energy_eV_per_atom": 0.04, "energy_above_hull_meV_per_atom": 48, "cohesive_energy_eV_per_atom": 4.47, "band_gap_eV": 0.0, "states_at_fermi_level_per_eV_per_atom": 1.25, "unenhanced_sommerfeld_coefficient_mJ_per_K2_per_mol_of_atoms": 2.94, "density_g_per_cm3": 9.99, "volume_Å3_per_atom": 11.74, "magnetic_order": "ferromagnetic", "kind_of_order_is_decided_in_this_method": true, "net_moment_μB_per_formula_unit": 2.69, "dimensions_of_bonding": 3, "is_polar": false, "nearest_neighbours_Å": {"Ni–Ni": 2.55, "Ni–Pd": 2.55}, "neighbours": {"Ni1": "8 Ni at 2.55 Å and 4 Pd at 2.55 Å [cuboctahedron]", "Ni2": "8 Ni at 2.55 Å and 4 Pd at 2.55 Å [cuboctahedron]", "Pd": "12 Ni at 2.55 Å [cuboctahedron]"}, "shortest_distances_of_other_pairs_Å": {"Pd–Pd": 3.61}, "lowest_mixture_of_other_formulas": [{"formula": "Ni", "share_of_atoms": 0.667}, {"formula": "NiPd3", "space_group": "P4/mmm", "share_of_atoms": 0.333, "formation_energy_eV_per_atom": -0.023, "structure_is_by_analogy": true}], "energy_above_that_mixture_meV_per_atom": 48}, "measured": ["Measured on Ni0.75Pd0.25 (alloy, Fm-3m): saturation moment per atom 0.59 μB."], "notes_on_the_results": {"notes": ["Another structure of this formula, one built by analogy with a form of Ni₃Pt, in space group Pm-3m, lies 3 meV per atom below the crystal, which counts as a tie, and has nearly the same volume.", "The relaxed crystal is itself among the listed phases, one built by analogy with a form of Ni₃Pt."]}, "run_times": {"relaxation_and_ground_state": ["The learned potential PET-OMat, first guess at the structure, which DFT may not use (4 atoms): 11 s on 4 vCPUs (AMD EPYC).", "r²SCAN single point, 9 runs: from 5 s (4 atoms, 972 k-points, light settings) to 39 s (8 atoms, 512 k-points, spin-polarised, light settings) on 4 vCPUs (AMD EPYC), summing to 2.1 min.", "r²SCAN single point, 3 runs (8 atoms, spin-polarised): from 13 s (880 k-points) to 15 s (512 k-points, light settings) on 16 vCPUs (AMD EPYC), summing to 42 s.", "r²SCAN relaxation (4 atoms, 800 k-points, spin-polarised, 5 steps): 12 s on 4 vCPUs (AMD EPYC).", "r²SCAN relaxation, 4 runs (spin-polarised): from 13 s (8 atoms, 384 k-points, 7 steps) to 26 s (8 atoms, 880 k-points, 5 steps) on 16 vCPUs (AMD EPYC), summing to 70 s.", "r²SCAN single point, 2 runs (4 atoms, 972 k-points, spin-polarised, light settings): 76 s to 1.9 min each on 4 vCPUs (AMD EPYC).", "r²SCAN single point, 2 runs (spin-polarised, light settings): 1.7 min (8 atoms, 512 k-points) and 4.4 min (16 atoms, 256 k-points) on 16 vCPUs (AMD EPYC).", "r²SCAN single point with band energies (4 atoms, 4,500 k-points, bands at 392 k-points, spin-polarised): 17 s on 16 vCPUs (AMD EPYC).", "Together these used 2.6 vCPU-hours."]}}